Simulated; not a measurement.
{"formula": "NaCl", "space_group": "Fm-3m", "property": "spin–orbit splittings at the band edges", "method": {"name": "r²SCAN with spin–orbit coupling", "program": "dft", "known_error": "In our tests on 11 semiconductors with no atom heavier than tellurium, r²SCAN's split-off energies were typically 5% under the measured ones (in Carrier and Wei, arXiv:cond-mat/0403409), while its gaps are usually too narrow, and its spin splittings have had only one test against measurement (Sakano et al., arXiv:1205.3005)."}, "notes": ["The bands, and so the gap, were made self-consistent with spin–orbit coupling, with no atom moved.", "The crystal has an inversion, which with time reversal keeps every level twofold, so no band's spins are split.", "The remaining notes are on the crystal's structure and ground state.", "The gap of a halide in r²SCAN is typically 25 to 35% too narrow, by our tests."], "structure": {"cell": {"a": 5.606}, "sites": [["Na", "4a", 0, 0, 0], ["Cl", "4b", 0.5, 0.5, 0.5]], "relaxed_in": "r²SCAN", "starting_structure": "a measured one from the Crystallography Open Database"}, "values": {"r²SCAN_gap_without_the_coupling_eV": 5.97, "r²SCAN_gap_with_the_coupling_eV": 5.93, "valence_top_at": "Γ", "conduction_bottom_at": "Γ", "valence_split_off_energy_eV": 0.13, "valence_spin_splitting_meV": 0, "valence_spin_splitting_coefficient_α_eV_Å": 0, "conduction_spin_splitting_meV": 0, "conduction_spin_splitting_coefficient_α_eV_Å": 0}, "measured": ["The measured band gap is 8.75 eV, at 300 K, taken here to be of the form with space group Fm-3m (quoted by Mishra and Makov, Materials, 2022).", "Another published value of the band gap is 8.5 eV, at an unstated temperature, taken here to be of the form with space group Fm-3m (quoted by Jana and Śmiga, arXiv:2611.38481, 2026).", "A measured gap includes the effects of vibrations and of spin–orbit coupling, which usually narrow it, and an optical one is lower again by the exciton's binding. Where the gap is indirect, a value that isn't said to be direct or indirect may be the lowest direct gap.", "Measured: band gap 8.6 eV (298 K).", "Measured: band gap 9.0 eV (approximate value)."], "ground_state": {"method": "r²SCAN", "program": "dft", "energy_above_hull_meV_per_atom": 0, "magnetic_order": "none"}, "notes_on_the_results": {"notes": ["Without the coupling, the valence edge at Γ is a threefold level. With it, the edge there is fourfold, counting spins, and a twofold level lies 125 meV lower, which is the split-off energy.", "Without the coupling, the conduction edge isn't a threefold level that lies clear of the other bands, so it gets no split-off energy.", "The remaining notes are on the crystal's structure and ground state.", "The paper that quotes that gap has it only as the heading of a column, which also lists two silver halides' gaps at about the values that optical absorption gives at 4.2 K (Joesten, thesis, 1966)."]}, "run_times": {"this_property": ["r²SCAN+SOC single point with band energies (2 atoms, 6×6×6 k-mesh, with a search for the band edges): 8 s on 4 vCPUs (Intel Xeon)."]}}